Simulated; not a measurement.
{"fragment": "CH2CH", "formula": "C2H3", "face": "Ru(10-11)", "about": "Part of a network of reactions for the thermal atomic layer deposition of Ru on itself. The slab was cut from the crystal at rev-vdW-DF2's lattice (a = 2.711, c = 4.276 Å), and is 6.5 Å thick, with its lowest 50% of atoms held. In rev-vdW-DF2 its surface energy is 10% above that of the lowest face that was tried, (0001). In rev-vdW-DF2's tests of this slab with Cl, CO and an adatom, a finer k-mesh than the energies' moved an energy of adsorption by up to 0.02 eV (1.0%), a wider cell (where the site was the same) by 0.008 eV (0.4%), and more held layers by 0.09 eV (4.8%), where the percentages are of those energies' mean size.", "method": "Plane-wave PAW DFT. rev-vdW-DF2 made the structures and vibrations, from starts that learned potentials proposed, and r²SCAN+rVV10, optB88-vdW and RPBE are single points on those structures. optB88-vdW is close kin to rev-vdW-DF2, so their agreement shows little, and RPBE has no dispersion, so it binds large fragments too weakly. A star marks what is adsorbed. Each fragment is alone in its cell on a clean face, where a film that grows is crowded and rough. Energies are electronic, with no zero-point energy unless they say so. The slab is Ru56, with its lowest 28 atoms held, in a cell of 0.93 nm² by 22.5 Å, with a dipole correction. Its k-mesh is 2×2 shifted for structures and 3×3 for energies, which are extrapolated from a Gaussian smearing of 0.2 eV. Each energy had a search for lower electronic states. rev-vdW-DF2's also tested for a magnet, and the other methods have spin only where it found one. Free molecules and solids were relaxed in rev-vdW-DF2 too, in cells and meshes of their own, and each method has one cutoff for them and the slab. Atoms count as bonded within 1.22 times the sum of their covalent radii plus 0.1 Å, and hollows of different stacking aren't told apart. Wavenumbers are with the slab held still, so by the reduced mass the stretch of a bond to one of its atoms is too low, by up to about half where that atom is much the lighter.", "search": "The learned potential PET-MAD relaxed 40 starts, which were made by docking it at random sites. It then tried 16 changes to the lowest. Another learned potential relaxed 96 more starts. DFT relaxed 5 of the proposed structures.", "known_errors": ["Against 9 binding energies of H, O and small molecules on Ru, Rh and Ir, derived from measurements, the mean absolute error was 0.33 eV (29% of the mean size) in rev-vdW-DF2, 0.49 (43%) in r²SCAN+rVV10, 0.33 (29%) in optB88-vdW and 0.29 (25%) in RPBE. In rev-vdW-DF2, all of them were too strong. RPBE's error is mostly that of NH₃ and two alkanes, which it binds too weakly or not at all. In rev-vdW-DF2, 7 differences between them of over 0.2 eV (0.61 on average) were 25% off, and 100% had the right sign. So rev-vdW-DF2 missed our pass mark (0.2 eV and 25%, with differences under 50% off and 85% right in sign). Trends between faces are barely tested. No measured case had a halogen, a precursor or a large ligand, or was on Mo or a compound.", "A random 75 early fragments were searched again, about three times as hard and from another seed. In rev-vdW-DF2 that found a state over 0.1 eV lower (3% of a mean formation energy) in 6 of them, by at most 0.8 eV. The larger ones among them had had about 50 to 65 starts on PET-MAD, where later ones have 112."], "formation_energy_eV": {"reaction": "2 CH4(g) → CH2CH* + 2.5 H2(g)", "rev-vdW-DF2": 1.1, "r²SCAN+rVV10": 1.17, "optB88-vdW": 1.2, "RPBE": 1.94, "range": "0.84 eV, 62% of their mean size (0.10 eV without RPBE)", "signs": "agree"}, "in_rev-vdW-DF2": {"bonded": "C to 3 Ru; H to 1 Ru; C to 1 Ru", "bonds_to_the_slab_Å": {"C1–Ru(s)": [2.04, 2.17, 2.21], "H2–Ru(s)": [1.93], "C3–Ru(s)": [2.21]}, "own_bonds_Å": {"C1–H2": 1.17, "C1–C3": 1.43, "C3–H4": 1.09, "C3–H5": 1.1}, "bader_charge_e": -0.44, "bader_charges_e": {"C1": -0.41, "H2": 0.0, "C3": -0.12, "H4": 0.04, "H5": 0.05}, "work_function_eV": {"clean": 5.2, "with_it": 4.84}, "d_band_centre_of_the_bonded_atoms_when_clean_eV": -1.38, "largest_move_of_a_slab_atom_Å": 0.11, "wavenumbers_cm-1": "134 225 294 352 495 619 691 870 953 1192 1239 1412 2264 2986 3064", "poses_and_their_eV_above_it_on_the_structures_mesh": [["C to 3 Ru; H to 1 Ru; C to 1 Ru", 0.0], ["C to 2 Ru (×2); H to 1 Ru", 0.01], ["C to 2 Ru (×2); H to 1 Ru", 0.04], ["C to 2 Ru (×2); H to 1 Ru", 0.09]], "structure_Å": "C1 0.00 0.00 1.39; H2 0.51 0.95 1.84; C3 0.27 -1.17 2.15; H4 -0.54 -1.88 2.36; H5 1.07 -1.16 2.90; Ru(s) -1.21 0.02 -0.25; Ru(s) 1.02 1.42 0.04; Ru(s) 1.03 -1.40 0.09"}, "run_times": ["a search for a fragment's poses with the learned potential PET-MAD (61 atoms): 142 s on 16 vCPUs (Intel Xeon).", "relaxations with a learned potential, and not DFT (61 atoms): 9 s on one shared H100.", "rev-vdW-DF2 relaxation of a slab, 6 runs (56 to 61 atoms): 27 to 110 s each on 16 vCPUs (AMD EPYC).", "rev-vdW-DF2 single point on a slab, with a search for lower electronic states, 4 runs (56 to 61 atoms): 19 to 262 s each on 16 vCPUs (AMD EPYC).", "r²SCAN+rVV10 single point on a slab, with a search for lower electronic states, 2 runs (56 to 61 atoms): 134 s each on 16 vCPUs (AMD EPYC).", "optB88-vdW single point on a slab, with a search for lower electronic states, 2 runs (56 to 61 atoms): 45 s each on 16 vCPUs (AMD EPYC, Intel Xeon).", "RPBE single point on a slab, with a search for lower electronic states, 2 runs (56 to 61 atoms): 47 to 65 s each on 16 vCPUs (Intel Xeon).", "rev-vdW-DF2 force constants of an adsorbate by finite differences in the DFT code (61 atoms): 635 s on 16 vCPUs (Intel Xeon)."]}